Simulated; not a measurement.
{"formula": "Ca4Ta2O9", "space_group": "P-3c1", "property": "electric field gradients and quadrupole couplings", "method": {"name": "r²SCAN", "program": "dft", "known_error": "In our tests on 74 crystals, 83 quadrupole couplings of various elements lay typically 10% from the measured ones, and within 25% four times in five, though small ones can be far off."}, "notes": ["The gradients are for atoms at rest. Vzz is the tensor's principal value of largest size. A coupling is the size of eQVzz/h, for the isotope's tabulated quadrupole moment Q (Stone, IAEA, INDC(NDS)-0833, 2021). A site's number counts its element's sites in the structure's order.", "Spin–orbit coupling is left out, which can move the gradients at and beside Ta. In our tests it moved some heavy elements' by next to nothing, and Bi's in Bi₂Se₃ by over half.", "The remaining notes are on the crystal's structure and ground state.", "In a wide-gap oxide of Ti, V, Nb, Ta, Mo or W, the gap in r²SCAN is typically 0 to 15% below the measured edge of absorption, by our tests."], "caution": "The crystal's structure or ground state is in some doubt; see the notes after the results.", "structure": {"cell": {"a": 5.624, "c": 14.736}, "sites": [["Ca", "4d", "1/3", "2/3", 0.0245], ["Ca", "4d", "1/3", "2/3", 0.3051], ["Ta", "4c", 0, 0, 0.1464], ["O", "6f", 0.2617, 0, 0.25], ["O", "12g", 0.0403, 0.3233, 0.911]], "relaxed_in": "r²SCAN", "starting_structure": "a calculated one from the Materials Project"}, "values": {"sites": {"Ca1": {"Vzz_1e21_V_per_m2": 1.42, "asymmetry": 0.0, "isotope": "43Ca", "quadrupole_coupling_size_MHz": 1.4, "highest_NQR_line_MHz": 0.299}, "Ca2": {"Vzz_1e21_V_per_m2": 2.82, "asymmetry": 0.0, "isotope": "43Ca", "quadrupole_coupling_size_MHz": 2.79, "highest_NQR_line_MHz": 0.597}, "Ta": {"Vzz_1e21_V_per_m2": 11.0, "asymmetry": 0.0, "isotope": "181Ta", "quadrupole_coupling_size_MHz": 846, "highest_NQR_line_MHz": 181}, "O1": {"Vzz_1e21_V_per_m2": -3.54, "asymmetry": 0.16, "Vzz_axis": "at 87° to its shortest bond (to Ta)", "isotope": "17O", "quadrupole_coupling_size_MHz": 2.19, "highest_NQR_line_MHz": 0.654}, "O2": {"Vzz_1e21_V_per_m2": -1.5, "asymmetry": 0.27, "Vzz_axis": "at 64° to its shortest bond (to Ta)", "isotope": "17O", "quadrupole_coupling_size_MHz": 0.93, "highest_NQR_line_MHz": 0.275}}}, "ground_state": {"method": "r²SCAN", "program": "dft", "energy_above_hull_meV_per_atom": 16, "magnetic_order": "none"}, "notes_on_the_results": {"notes": ["By Löwdin's projections, O1's p orbital along the axis of Vzz holds 1.73 electrons, and the two across it 1.66 each on average; O2's p orbital along the axis of Vzz holds 1.69 electrons, and the two across it 1.65 each on average. These counts move charge from anions to cations, so they compare only between sites with like neighbours, and to about 0.03 electron. In our tests an imbalance of under 0.2 electron followed the gradient poorly.", "The remaining notes are on the crystal's structure and ground state.", "The crystal lies 16 meV per atom above another structure of this formula, one from the Materials Project in space group P2_1/c."]}, "run_times": {"this_property": ["r²SCAN single point with electric field gradients (30 atoms, 144 k-points): 10 s on 16 vCPUs (AMD EPYC).", "r²SCAN single point (30 atoms, 144 k-points): 11 s on 16 vCPUs (AMD EPYC).", "Together these used 5.6 vCPU-minutes."]}}